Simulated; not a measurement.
{"formula": "La2ThS5", "space_group": "Pnma", "property": "dielectric response", "method": {"name": "r²SCAN perturbation theory, at 0 K", "program": "dft", "known_error": "In our tests against measurements, in r²SCAN, electronic permittivities of main-group and closed-shell compounds were typically 4% too high (65 crystals), and static ones under 20 were 4% off (85, mostly measured at room temperature)."}, "notes": ["The indices and the reflectance, at normal incidence, hold well below the gap and above the vibrations, and the polarisability is by Clausius and Mossotti's relation. A single permittivity is a mean over directions, and the single index and the reflectance follow from the mean electronic permittivity. The principal indices are listed lowest first, and the birefringence is their spread.", "Tensors have x along a and y in the plane of a and b, and a Born tensor is that of the atom at its site's listed position, with a row for each direction of the field. An element's sites are numbered in the structure's order.", "The listed frequencies are harmonic, at Γ and transverse, with each degenerate set given once. Stability away from Γ wasn't calculated.", "The values leave out spin–orbit coupling.", "The remaining notes are on the crystal's structure and ground state.", "The gap in r²SCAN is typically 20 to 30% too narrow, by our tests."], "caution": "Some of these results are doubtful; see the notes after them.", "values": {"static_permittivity": 20.0, "electronic_permittivity": 7.12, "ionic_permittivity": 12.8, "refractive_index": 2.67, "principal_refractive_indices": [2.651, 2.675, 2.68], "birefringence": 0.029, "reflectance_below_the_gap": 0.207, "electronic_polarisability_Å3_per_formula_unit": 31.3, "static_permittivity_tensor": [[20.4, 0, 0], [0, 21.0, 0], [0, 0, 18.5]], "electronic_permittivity_tensor": [[7.18, 0, 0], [0, 7.16, 0], [0, 0, 7.03]], "born_charges_e": [{"site": "La", "mean": 4.23, "tensor": [[4.2, 0.09, 0.29], [-0.11, 4.3, -0.25], [0.17, -0.31, 4.2]]}, {"site": "Th", "mean": 5.25, "tensor": [[5.33, 0, 0.19], [0, 5.64, 0], [-0.18, 0, 4.77]]}, {"site": "S1", "mean": -2.75, "tensor": [[-3.09, 0, -0.07], [0, -2.85, 0], [0.02, 0, -2.32]]}, {"site": "S2", "mean": -2.74, "tensor": [[-2.47, 0, 0.18], [0, -2.77, 0], [0.29, 0, -2.99]]}, {"site": "S3", "mean": -2.8, "tensor": [[-2.84, 0, 0.19], [0, -2.9, 0], [-0.08, 0, -2.64]]}, {"site": "S4", "mean": -2.71, "tensor": [[-2.65, 0.06, -0.56], [0.04, -2.86, 0.44], [-0.43, 0.36, -2.62]]}], "infrared_active_frequencies_cm-1": [66, 67, 74, 88, 101, 108, 114, 119, 128, 130, 153, 155, 165, 166, 171, 175, 180, 184, 185, 197, 201, 215, 221, 222, 226, 233, 243, 253, 255, 263, 271, 292, 311, 323, 329], "permittivity_that_each_adds": [0.01, 0.2, 0.43, 0.0, 0.12, 0.08, 0.07, 0.05, 0.07, 0.16, 0.88, 0.4, 1.88, 2.63, 0.43, 0.15, 2.32, 0.46, 0.11, 0.18, 0.63, 0.55, 0.36, 0.02, 0.03, 0.05, 0.13, 0.02, 0.0, 0.3, 0.05, 0.01, 0.05, 0.0, 0.03], "other_optical_frequencies_cm-1": [60, 60, 61, 62, 64, 66, 77, 79, 79, 85, 87, 87, 95, 97, 98, 104, 107, 120, 130, 131, 138, 139, 141, 145, 147, 156, 163, 170, 173, 175, 179, 181, 184, 186, 192, 202, 203, 210, 214, 228, 229, 230, 232, 235, 235, 258, 259, 264, 269, 270, 274, 275, 283, 286, 288, 297, 309, 318], "highest_polar_longitudinal_frequency_cm-1": 337}, "structure": {"cell": {"a": 12.184, "b": 8.385, "c": 7.647}, "sites": [["La", "8d", 0.1767, 0.001, 0.0227], ["Th", "4c", 0.0087, 0.25, 0.5721], ["S", "4c", 0.0022, 0.25, 0.9549], ["S", "4c", 0.1878, 0.25, 0.3324], ["S", "4c", 0.2847, 0.25, 0.8045], ["S", "8d", 0.0974, 0.5403, 0.6625]], "relaxed_in": "r²SCAN", "starting_structure": "a calculated one from the Materials Project"}, "ground_state": {"method": "r²SCAN", "program": "dft", "energy_above_hull_meV_per_atom": 0, "magnetic_order": "none"}, "notes_on_the_results": {"notes": ["The k-mesh may be coarse for the vibrations. It wasn't refined further, since a small error in their forces would change the static permittivity by under 4%.", "Of the 12.8 that the ions add to the mean permittivity, 2.63 comes from the vibration at 166 cm⁻¹ (kinetic energy 57% S and 34% La), 2.32 from that at 180 cm⁻¹ (88% S) and 1.88 from that at 165 cm⁻¹ (88% S). The lowest vibration that adds 0.1 or more is at 67 cm⁻¹ (52% Th and 39% La), and adds 0.20. The polar vibrations' mean frequency, weighted by what each adds and taken over inverse squares, is 154 cm⁻¹.", "The lowest optical vibration's kinetic energy is 73% La, 14% Th and 13% S, and the highest one's 100% S.", "The structure's symmetry forbids piezoelectricity."]}, "run_times": {"this_property": ["r²SCAN DFPT Γ-point phonons, permittivity and Born charges with their ground state (32 atoms, 24 k-points, further k-points of its own for the field's response): 6.9 min on 16 vCPUs (Intel Xeon)."]}}